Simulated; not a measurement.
{"material": "amorphous Ga₅₀In₄₃Zn₇ oxide", "nominal_atomic_percent": {"Ga": 20.28, "In": 17.44, "O": 59.43, "Zn": 2.84}, "how_its_cells_were_made": "The learned potential PET-MAD-S 1.6 cooled 6 melts of about 101 atoms (starting temperature 3100 to 3700 K) at 68 to 81 K/ps, with its pressure corrected to DFT's, to 45% of their starting temperature, and then to 300 K in a few ps. VASP, in r²SCAN+rVV10 without spin, then relaxed each glass's atoms and volume at 0 K. Springs kept the hot anions from pairing. So fast a quench leaves more disorder than a real glass has, and the composition may really crystallise or unmix.", "cell": "Number 6 of 6. One cell's values scatter about the glass's.", "atoms_in_the_cell": {"Ga": 21, "In": 17, "O": 60, "Zn": 3}, "structure": {"method": "A learned potential's quench, last relaxed in r²SCAN+rVV10 by our DFT code.", "cubic_cell_side_angstrom": 10.773, "positions_angstrom": {"Ga": [[1.8, 7.77, 7.38], [10.4, 0.93, 7.72], [1.93, 0.57, 2.64], [4.6, 8.07, 5.69], [6.5, 1.23, 1.16], [2.62, 5.23, 6.71], [6.1, 1.68, 8.87], [3.84, 6.67, 9.51], [8.17, 10.18, 2.79], [5.57, 4.48, 8.06], [10.65, 4.29, 7.61], [5.22, 9.98, 3.16], [1.47, 8.52, 10.5], [2.63, 4.86, 3.25], [4.34, 6.86, 1.58], [8.67, 5.14, 1.45], [8.12, 3.55, 6.71], [5.37, 9.89, 7.85], [1.18, 1.04, 10.23], [7.28, 6.82, 6.6], [0.36, 2.97, 1.98]], "In": [[2.15, 8.4, 3.42], [7.41, 0.4, 5.66], [7.12, 6.92, 10.18], [5.73, 4.36, 1.47], [1.95, 4.72, 10.58], [4.36, 2.13, 3.96], [8.43, 2.77, 3.48], [10.19, 6.7, 9.31], [2.33, 0.02, 6.31], [4.14, 10.11, 0.26], [10.34, 6.14, 4.98], [7.38, 7.03, 3.53], [8.76, 3.07, 9.89], [2.94, 2.53, 8.14], [9.07, 10.04, 10.48], [1.18, 2.73, 5.14], [10.46, 9.71, 5.26]], "O": [[9.11, 10.36, 7.07], [10.08, 0.95, 9.73], [2.35, 2.25, 3.41], [1.55, 10.33, 4.14], [5.96, 10.26, 1.38], [0.35, 7.9, 4.34], [2.67, 8.06, 8.96], [4.25, 8.0, 0.17], [5.69, 0.61, 4.3], [5.85, 6.81, 5.07], [2.14, 10.29, 10.56], [10.44, 2.99, 3.68], [9.57, 3.51, 1.1], [8.32, 6.95, 8.23], [7.41, 4.47, 2.86], [5.26, 2.38, 1.81], [1.97, 2.73, 10.07], [4.85, 0.16, 9.29], [3.23, 1.85, 5.97], [3.99, 9.56, 6.7], [0.57, 6.32, 7.27], [6.84, 4.99, 6.56], [9.55, 2.62, 7.77], [6.17, 6.62, 1.77], [7.99, 1.18, 2.22], [2.89, 5.27, 8.69], [7.15, 3.29, 8.33], [6.33, 8.51, 6.99], [4.41, 4.24, 3.57], [1.52, 0.9, 8.25], [4.14, 8.76, 4.03], [0.75, 1.26, 1.39], [3.12, 7.01, 6.26], [6.9, 9.08, 3.55], [10.55, 8.77, 9.62], [3.1, 6.6, 2.86], [1.17, 8.58, 1.6], [1.02, 9.25, 6.78], [5.55, 6.19, 8.9], [7.3, 1.48, 10.29], [10.25, 4.59, 9.36], [3.58, 10.67, 2.25], [6.39, 0.6, 7.38], [8.94, 10.73, 4.35], [9.18, 9.32, 1.61], [1.67, 4.91, 4.84], [9.63, 4.52, 6.07], [8.54, 7.27, 5.34], [7.33, 4.66, 0.08], [1.11, 6.6, 10.6], [7.39, 9.04, 9.73], [1.54, 4.37, 1.85], [4.03, 5.35, 0.48], [7.58, 2.47, 5.34], [9.37, 6.24, 2.9], [4.76, 2.98, 8.96], [9.0, 6.69, 0.37], [0.31, 1.02, 5.95], [1.51, 3.67, 7.08], [4.29, 4.37, 6.63]], "Zn": [[5.34, 4.95, 5.12], [10.27, 7.65, 1.79], [8.24, 8.94, 7.97]]}}, "density": {"method": "The volume that VASP's r²SCAN+rVV10 gave after the learned potential's quench.", "known_error": "It was 4% from the measured density (root mean square) in 45 oxide glasses and dense films.", "g_per_cm3": 6.07}, "thermal_conductivity": {"method": "Calculated by the harmonic theory of Allen and Feldman, in r²SCAN+rVV10 without spin, by our plane-wave PAW DFT code. That relaxed the cell's atoms again at its volume, to 0.003 eV/Å, and found its force constants by perturbation theory, at 500 eV and Γ. They were interpolated to 4×4×4 wavevectors, with the long-ranged forces of the Born charges. A mode's diffusivity sums its couplings to the others by the heat flux, and we gave that sum's delta function a Gaussian's standard deviation of 1 meV, which is four spacings of the lower half of the modes. The modes have Bose–Einstein statistics, and the structure is frozen at every temperature. Anharmonicity, the long free paths of sound waves, any electrons' heat and a film's interfaces are left out.", "known_error": "It usually reads low, and it failed its check on films. For about 55 bulk oxide glasses at room temperature, it gave a median 0.8 of the measured value, and 0.65 to 1.1 for eight in ten. About a quarter of those were measured as diffusivities, which we multiplied by our own heat capacities. For 19 oxide and nitride films the median was 0.8 too, but that range was 0.5 to 1.6, and it predicted the changes between one laboratory's films no better than assuming none. In–Zn and In–Ga–Zn oxides read 0.45 to 0.75, and no oxide of Hf or Zr could be checked. Other temperatures are nearly unchecked, and the cold values can be much lower still, as Si₃N₄'s was at 100 K.", "at_300_k_w_per_m_k": 0.822, "along_x_y_and_z_at_300_k_w_per_m_k": [0.812, 0.855, 0.798], "by_temperature_w_per_m_k": {"100 K": 0.462, "150 K": 0.606, "200 K": 0.705, "250 K": 0.774, "300 K": 0.822, "400 K": 0.881, "500 K": 0.913, "600 K": 0.932}}, "dielectric_response": {"method": "Perturbation theory in r²SCAN+rVV10 by our DFT code, on a shifted 2×2×2 mesh, with the ions' part from the harmonic modes at Γ. One soft mode can dominate that part in a cell.", "known_error": "These weren't themselves checked against measurements. In 356 oxide cells both constants were a median 2% above those of a method in VASP, whose static constant erred by about 25% against measured oxides. That one was 1.6 to 1.8 times too high for five of nine films with much La or Zr, and only 0.4 to 0.6 of the four highest measured constants, those of Nb₂O₅, SrTa₂O₆, LaLuO₃ and a bismuth borate.", "electronic_dielectric_constant": 4.08, "static_dielectric_constant": 17.6, "mean_born_charges_e": {"Ga": 2.96, "In": 3.28, "O": -2.07, "Zn": 2.1}}, "run_times": ["r²SCAN+rVV10 relaxation, perturbation theory with a field and Allen–Feldman sums in our DFT code (101 atoms): 606 s on 16 vCPUs (AMD EPYC)."]}